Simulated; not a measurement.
{"formula": "C10H10N2O7S2Zn2", "space_group": "C2/c", "property": "refractive index and optical absorption", "method": {"name": "r²SCAN+rVV10 by independent particles, moved to HSE06's gap, without excitons, local fields, phonons or spin–orbit coupling", "program": "dft", "known_error": "In our tests on 54 crystals with direct gaps over 1.2 eV, it missed the refractive index measured below the gap by 3% on average, while Abbe numbers were about a quarter too high, and absorption near the edge was often only half the measured."}, "notes": ["Local fields would lower the index and the absorption most for light polarised perpendicular to its layers. In our tests on four layered semiconductors, that index less the one within the layers was 0.2 to 0.6 too high, so a large birefringence may be half the real one, and a small one many times too small or of the wrong sign.", "The onsets share the error of HSE06's gap. In our tests on 150 semiconductors to which it gave 1 to 4 eV, HSE06 missed the measured gap by 0.3 eV on average, and was up to about 1 eV too narrow in ionic ones.", "Coordinates of k are in the reciprocal axes of the conventional cell.", "The remaining notes are on the crystal's structure and ground state.", "The gap in r²SCAN+rVV10 is typically 20 to 30% too narrow, by our tests."], "structure": {"cell": {"a": 16.328, "b": 4.687, "c": 19.205, "beta": 102.11}, "sites": [["N", "8f", 0.1362, 0.1253, 0.3825], ["H", "8f", 0.0308, 0.2708, 0.6076], ["H", "8f", 0.0421, 0.3413, 0.2373], ["H", "8f", 0.0676, 0.1788, 0.8159], ["H", "8f", 0.1065, 0.3414, 0.5412], ["H", "8f", 0.1955, 0.4237, 0.4547], ["Zn", "8f", 0.2135, 0.195, 0.3157], ["C", "8f", 0.0189, 0.1183, 0.9103], ["C", "8f", 0.0283, 0.0259, 0.4753], ["C", "8f", 0.0738, 0.065, 0.866], ["C", "8f", 0.0938, 0.2233, 0.4917], ["C", "8f", 0.1453, 0.268, 0.4441], ["O", "4e", 0, 0.4657, 0.25], ["O", "8f", 0.1388, 0.1438, 0.2235], ["O", "8f", 0.1765, 0.474, 0.6488], ["O", "8f", 0.2402, 0.3962, 0.8311], ["S", "8f", 0.1676, 0.201, 0.1534]], "relaxed_in": "r²SCAN+rVV10", "starting_structure": "a measured one from the Crystallography Open Database"}, "values": {"refractive_index_at_long_wavelengths": 1.75, "electronic_permittivity": 3.06, "refractive_index_at_589_nm": 1.8, "refractive_index_at_589_nm_by_polarisation": {"at 48° from a": 1.71, "along b": 1.72, "at 36° from c": 1.95}, "birefringence_at_long_wavelengths": 0.204, "birefringence_at_589_nm": 0.238, "abbe_number": 22, "onset_of_direct_absorption_at_1_per_μm_eV": 3.58, "onset_above_band_gap_eV": 0.25, "onset_of_direct_absorption_at_10_per_μm_eV": 4.59, "direct_absorption_at_589_nm_per_μm": 0, "efficiency_of_an_ideal_solar_cell_0.5_μm_thick_by_direct_absorption_percent": 0.8}, "ground_state": {"method": "r²SCAN+rVV10", "program": "dft", "energy_above_hull_meV_per_atom": 241, "magnetic_order": "none"}, "notes_on_the_results": {"notes": ["Every transition is moved up by 1.01 eV, which makes the least direct gap 3.58 eV, as in HSE06. The band gap in HSE06 is 3.33 eV, and without phonons nothing is absorbed between the two.", "The transition across r²SCAN+rVV10's least direct gap, at the zone-boundary point k = (1, 0, 0), is weak: its Kane energy 2|p|²/m is 0.02 eV, as a mean over polarisations. Several states lie at each end, and the Kane energy is summed over those at one end. The first transition at that point whose mean Kane energy is 1 eV or more lies 1.32 eV higher.", "The polarisations' onsets lie close together: their spread, from where one reaches 1 per μm to where all do, is 0.06 eV.", "Up to 11 eV, the mean ε₂, smoothed by 0.1 eV, has peaks of 4.4 at 5.0 eV and 2.6 at 7.0 eV."]}, "run_times": {"this_property": ["HSE06 single point with band energies (66 atoms, 15 k-points, bands at 5 k-points): 39 s on 32 vCPUs (AMD EPYC).", "r²SCAN+rVV10 single point with independent-particle optics (66 atoms, 36 k-points, 306 bands, k·p interpolation between the k-points): 59 s on 16 vCPUs (AMD EPYC).", "r²SCAN+rVV10 single point with independent-particle optics (66 atoms, 36 k-points, 1 k-point for the optics, 95 empty bands): 44 s on 16 vCPUs (AMD EPYC).", "Together these used 48 vCPU-minutes."]}}